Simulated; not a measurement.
{"formula": "AgCoAsO4", "space_group": "I-4", "property": "band gap and magnetic moments under pressure", "method": {"name": "r²SCAN+U (U = 2.3 eV on Co), from cells of slightly less and more volume with the shape and atoms relaxed, at 0 K", "program": "dft", "known_error": "In our tests of r²SCAN on nine mostly stiff crystals without moments, the gap's dE/d ln V was on average 1.0 eV from the measured one and its dE/dP 7 meV per GPa, though a soft crystal's error per GPa can be many times that, and those tests say nothing of a magnet's slopes."}, "notes": ["The remaining notes are on the crystal's structure and ground state.", "In our tests on oxides, the gap in r²SCAN with a U missed measured ones by 0.5 eV on average, and was about as often too wide as too narrow.", "r²SCAN+U can choose the wrong magnetic order, or give one to a crystal that really has none."], "caution": "Some of these results are doubtful; see the notes after them.", "structure": {"cell": {"a": 5.338, "c": 7.539}, "sites": [["Ag", "2a", 0, 0, 0], ["Co", "2b", 0, 0, 0.5], ["As", "2c", 0, 0.5, 0.25], ["O", "8g", 0.1535, 0.2845, 0.3741]], "relaxed_in": "r²SCAN+U (U = 2.3 eV on Co)", "starting_structure": "a calculated one from the Alexandria database"}, "values": {"gap_slope_with_pressure_meV_per_GPa": -11.1, "gap_slope_with_log_volume_eV": 0.68, "least_direct_gap_slope_with_log_volume_eV": 1.27, "log_moment_slope_with_log_volume": 0.0, "hydrostatic_bulk_modulus_GPa": 61.4}, "ground_state": {"method": "r²SCAN+U", "program": "dft", "energy_above_hull_meV_per_atom": 29, "band_gap_eV": 1.63, "magnetic_order": "ferromagnetic", "kind_of_order_is_decided_in_this_method": false}, "notes_on_the_results": {"notes": ["With 2% less and more volume (steps of 0.02 in ln V), and the shape and atoms relaxed, in the same magnetic order, the pressure changes by +1.22 and −1.24 GPa, which is a bulk modulus of 61.4 GPa. Each 1% of volume changes a by −0.03% and c by 1.06%.", "The r²SCAN+U gap changes by −14 meV when squeezed and by +14 meV when stretched, so dE/d ln V is 0.68 eV and dE/dP is −11.1 meV per GPa.", "The least direct gap changes by −24 meV when squeezed and by +27 meV when stretched, so its dE/d ln V is 1.27 eV and its dE/dP is −20.6 meV per GPa.", "The integral of the spin density's size, which is 0.43 μB per atom, changes by 0.00% when squeezed and by 0.00% when stretched, so d ln m/d ln V is 0.00. The net moment doesn't change.", "A slope of under 1 eV in the volume is within the method's error, so even its sign is unsure.", "The remaining notes are on the crystal's structure and ground state.", "The magnetic order is undecided, since the lowest states are too close to rank with confidence.", "The gap depends on the order: in r²SCAN+U and on the same k-points, another state, with opposed spins and no net moment, has a gap that is 0.10 eV wider."]}, "run_times": {"this_property": ["r²SCAN+U relaxation in a fixed cell, 7 runs (7 atoms, 7×7×7 k-mesh, spin-polarised): from 11 s (2 steps) to 20 s (4 steps) on 16 vCPUs (AMD EPYC), summing to 1.8 min.", "r²SCAN+U single point with band energies, 3 runs (7 atoms, 7×7×7 k-mesh, spin-polarised): from 25 s to 28 s (both of those: bands at 46 k-points) on 4 vCPUs (AMD EPYC), summing to 79 s.", "Together these used 34 vCPU-minutes."]}}